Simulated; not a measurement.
{"formula": "Ba2FeSnO6", "space_group": "Fm-3m", "property": "electric field gradients and quadrupole couplings", "method": {"name": "r²SCAN+U (U = 2.5 eV on Fe)", "program": "dft", "known_error": "In our tests on 74 crystals, none a known magnet or with a U, 83 quadrupole couplings lay typically 10% from the measured ones, but small ones can be far off, and in four salts with nearly degenerate d orbitals Fe's Mössbauer splittings were mostly 1.6 to 3 times too large."}, "notes": ["The gradients are for atoms at rest. Vzz is the tensor's principal value of largest size. A coupling is the size of eQVzz/h, for the isotope's tabulated quadrupole moment Q (Stone, IAEA, INDC(NDS)-0833, 2021).", "Spin–orbit coupling is left out, which can move the gradients at and beside Sn. In our tests it moved some heavy elements' by next to nothing, and Bi's in Bi₂Se₃ by over half.", "The gradients are those of the magnetic state, whose order, uneven filling of the orbitals or slight distortion can give a site a gradient or an asymmetry that the structure's symmetry forbids. Where it makes a site's atoms differ, the largest is given. An NQR line leaves out the hyperfine field of that order, which would split it.", "The remaining notes are on the crystal's structure and ground state.", "r²SCAN+U can choose the wrong magnetic order, or give one to a crystal that really has none."], "caution": "The crystal's structure or ground state is in some doubt; see the notes after the results.", "structure": {"cell": {"a": 8.105}, "sites": [["Ba", "8c", 0.25, 0.25, 0.25], ["Fe", "4a", 0, 0, 0], ["Sn", "4b", 0.5, 0.5, 0.5], ["O", "24e", 0.2445, 0, 0]], "relaxed_in": "r²SCAN+U (U = 2.5 eV on Fe)", "starting_structure": "a calculated one from the Alexandria database"}, "values": {"sites": {"Ba": {"Vzz_1e21_V_per_m2": 0.0}, "Fe": {"Vzz_1e21_V_per_m2": 0.0}, "Sn": {"Vzz_1e21_V_per_m2": 0.0}, "O": {"Vzz_1e21_V_per_m2": 12.6, "asymmetry": 0.0, "Vzz_axis": "along ⟨100⟩ (along its bonds to Fe and Sn)", "isotope": "17O", "quadrupole_coupling_size_MHz": 7.77, "highest_NQR_line_MHz": 2.33}}}, "ground_state": {"method": "r²SCAN+U", "program": "dft", "energy_above_hull_meV_per_atom": 57, "magnetic_order": "ferromagnetic"}, "notes_on_the_results": {"notes": ["Among the atoms of O, Vzz lies along 3 different directions.", "By Löwdin's projections, O's p orbital along the axis of Vzz holds 1.49 electrons, and the two across it 1.76 each on average. These counts move charge from anions to cations, so they compare only between sites with like neighbours, and to about 0.03 electron. In our tests such counts followed large changes of a gradient, but not always those of about 10%.", "The remaining notes are on the crystal's structure and ground state.", "The Fe ions lie on a symmetry axis and, by a rough count from the net moment, may have their d level partly filled. Uniform strains that split it led to no clearly lower state, but no run started from a Jahn–Teller distortion that alternates from ion to ion. So r²SCAN+U could have missed a gap that needs such a distortion, or an order of the orbitals or charges.", "The electrons with a U may settle in several states, and this is the lowest that a search found in this cell.", "The crystal comes out as a metal with its U, which suits insulators: a U favours moments, and an order of charges or orbitals that would open a gap can be missed."]}, "run_times": {"this_property": ["r²SCAN+U single point with electric field gradients (10 atoms, 14×14×14 k-mesh, spin-polarised): 22 s on 16 vCPUs (AMD EPYC).", "r²SCAN+U single point with electric field gradients (10 atoms, 11×11×11 k-mesh, spin-polarised): 39 s on 4 vCPUs (AMD EPYC).", "r²SCAN+U single point (10 atoms, 1,024 k-points, spin-polarised): 43 s on 4 vCPUs (AMD EPYC).", "Together these used 11 vCPU-minutes."]}}